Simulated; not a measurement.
{"formula": "BaSnF6", "space_group": "R-3", "property": "point defect", "of": {"defect": "Nb on Sn's site"}, "method": {"name": "r²SCAN supercell at one k-point, searched from several starting structures in PBEsol, relaxed in VASP, given its energies by single points in our DFT code, corrected for its size, and set against HSE06's band edges", "program": "VASP 6.6.1 for the supercells' structures, with our DFT code for their energies, our DFT code for the band edges and the permittivity, and pydefect 0.10.1 for the correction", "known_error": "Twenty donors' levels were 0.15 eV from measured ones on average, but the seven deeper than 0.1 eV were 0.4 off and the worst 1.4; formation energies were 0.5 eV off for Schottky and Frenkel pairs, nearly all in halides, and a like calculation of neutral oxygen vacancies was 0.8 eV off. All those tests but the oxygen vacancies' had VASP's energies for the supercells, and not our DFT code's. The cells weren't relaxed again in our DFT code, which would usually change the energies only slightly. A capture's relaxation and emission peak are more sensitive to that."}, "notes": ["Charges from +1 to −1 were calculated, in a supercell of 64 atoms whose images lie 9.9 Å apart. There, at one mean-value k-point, away from Γ, VASP relaxed eleven defect structures with PBEsol, and then, with r²SCAN, the best at each charge that the defect held. A relaxation stops, often at its first step in the second functional, once it is predicted to gain under 4 meV more in the first or 8 meV in the second, and that gain is counted. One that runs out of steps may have up to 50 meV left. The size correction (after Kumagai and Oba) uses a static permittivity of 8.5 to 8.6 by axis.", "The remaining notes are on the crystal's structure and ground state.", "The gap of a halide in r²SCAN is typically 25 to 35% too narrow, by our tests."], "caution": "Some of these results are doubtful; see the notes after them.", "structure": {"cell": {"a": 7.407, "c": 7.383}, "sites": [["Ba", "3a", 0, 0, 0], ["Sn", "3b", 0, 0, 0.5], ["F", "18f", 0.0669, 0.2346, 0.6657]], "relaxed_in": "r²SCAN", "starting_structure": "a calculated one from the Materials Project"}, "values": {"host_band_gap_eV": 7.85, "stable_charges": [1, 0, -1], "transition_levels": [{"charges": "+1/0", "above_valence_band_eV": 5.99, "below_conduction_band_eV": 1.86}, {"charges": "0/-1", "above_valence_band_eV": 6.82, "below_conduction_band_eV": 1.02}], "formation_energy_with_fermi_level_at_valence_band_top_eV": {"+1": -4.96, "0": 1.02, "-1": 7.85}, "formation_energy_with_fermi_level_in_mid_gap_eV": -1.04, "growth_for_these_energies": {"favours_the_defect": "most", "chemical_potentials_from_elements_at_0_K_eV": {"Nb": -3.62, "Sn": -0.27}, "in_equilibrium_with": ["solid BaNbF₇ (structure by analogy)", "solid BaSnF₄ from the Materials Project"]}, "unpaired_electrons": {"+1": 0, "0": 1, "-1": 0}, "capture_of_a_carrier": {"charge_before": 0, "captures": "hole", "zero_phonon_line_eV": 5.99, "relaxation_energy_eV": 1.58, "mean_phonon_energy_meV": 60, "huang_rhys_factor": null, "classical_barrier_to_nonradiative_capture_eV": null, "emission_peak_if_radiative_eV": 4.41, "emission_width_at_300_K_eV": 0.8}}, "ground_state": {"method": "r²SCAN", "program": "our DFT code", "energy_above_hull_meV_per_atom": 0, "magnetic_order": "none"}, "notes_on_the_results": {"notes": ["Aligned by the mean electrostatic potential, HSE06's valence-band top lies 1.13 eV below r²SCAN's, and its conduction-band bottom 0.34 eV above r²SCAN's, whose gap is 6.38 eV with the supercell's settings. These values leave out spin–orbit coupling, which hardly changes the ground state's gap. Unless it is said below, a deep level stays put while those edges move, so its depth changes by that edge's shift.", "The formation energies and levels are from single points in our DFT code with r²SCAN, at the same k-point, on the structures that VASP relaxed: the perfect cell's and the defect's at charges of +1, 0 and −1. The elements' energies are our DFT code's too, as the chemical potentials are. The structures, the spins, the orbitals that decide which states count and the relaxation that follows a capture are VASP's. So are r²SCAN's own gap and band edges above, and the energy by which the perfect crystal traps a carrier, which therefore compares only roughly with the energies here.", "At a charge of +1, it has 6 F at 1.93 Å, where Sn had 6 F at 1.97 Å. At a charge of 0, with one unpaired electron and 91% of the atoms' spin on one Nb, it has 6 F at 1.97 to 2.03 Å, where Sn had 6 F at 1.97 Å. At a charge of −1, it has 7 F at 1.95 to 2.01 Å, where Sn had 6 F at 1.97 Å, and lies 0.3 Å off the site, and one F atom has moved 1.4 Å towards the defect's site.", "At a charge of 0 the defect can capture a hole from the valence-band top, which frees 5.99 eV. The atoms then move, by 2.7 amu^½ Å in mass-weighted distance, and give 1.58 eV to phonons, so the emission peaks at 4.41 eV. Of that relaxation, 0.67 eV is the correction for the cell's size, mostly for the ions' polarisation beyond it. The motion and its forces are only those within the cell. By the forces that set off that motion, the phonons' mean energy is 60 meV. That makes the band 0.73 eV wide at half its height in the cold, and 0.80 eV at 300 K. The classical barrier to capture and the Huang–Rhys factor are too sensitive to the small forces that were left on the initial structure to be given. Any error in HSE06's gap passes into these energies. Stiff modes rule the phonons' mean energy, so a Huang–Rhys factor made from it would be a lower bound. This isn't the light of a transition within Nb's own d or f shells, which wasn't calculated. The hole is taken from its band's edge, though by this method it first traps itself in this crystal, by 1.67 eV, which would lower the zero-phonon line by as much. In our tests in GaN, this method's emission peaks were 0.15 to 0.9 eV too low.", "Where Nb has a partly filled d or f shell, its levels are less sure, since r²SCAN misplaces such a shell. At a charge of −1 the extra electrons spread widely from each of the search's usual starting structures that settled in PBEsol, whose conduction band lies too low. So three distorted starting structures were relaxed again at a k-point where that band lies 0.58 eV higher. The lowest structure that kept those electrons localised was relaxed in r²SCAN at the usual k-point, and kept them there too.", "F₂ is taken as no richer than at 1000 K and 1 bar, and all else is at 0 K. With the Fermi level less than 4.96 eV above the valence-band top its energy is below zero, so it would form until it had pushed the Fermi level back.", "By this method, the last electron at a charge of −1 is bound hardly more deeply, if at all, than one that traps itself in the perfect crystal, which gains 1.26 eV with its self-interaction avoided. So it may belong or pass to the host, and that charge may not be stable. Each charge's spin was chosen at a k-point that splits degenerate levels, and in PBEsol unless another came close there, so a higher one may be the true one. Only the nearest neighbours are listed, so longer bonds may be left out. HSE06 often makes so wide a gap too narrow, by a few tenths of an eV or, in the widest, by over 2 eV, so levels may lie further from one edge or both than is given, and one just inside the true gap may be missed. The edges' error also passes into the formation energies of charged states, and of those with a shallow or localised carrier."]}, "run_times": {"this_property": ["Our DFT code, r²SCAN single point, 5 runs: from 6 s (8 atoms, 81 k-points) to 96 s (64 atoms, 1 k-point, spin-polarised) on 4 vCPUs, summing to 3.4 min.", "Our DFT code, HSE06 single point (8 atoms, 54 k-points): 15 s on 16 vCPUs (AMD EPYC).", "Our DFT code, r²SCAN single point with band energies (8 atoms, 160 k-points, bands at 4 k-points): 7 s on 4 vCPUs (AMD EPYC).", "Our DFT code, r²SCAN DFPT Γ-point phonons, permittivity and Born charges with their ground state (8 atoms, 81 k-points, further k-points of its own for the field's response): 13 s on 16 vCPUs (AMD EPYC).", "pydefect, finite-size charge corrections, 13 runs: 2 to 4 s each on 4 vCPUs, summing to 32 s.", "Its runs, timed or not, include those on the perfect crystal, and any on an element, but not those behind its hull of competing phases."]}}